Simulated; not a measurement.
{"formula": "KAlAs2O7", "space_group": "P-1", "property": "large polarons", "method": {"name": "r²SCAN, by Fröhlich's model and Feynman's solution of it, from the band masses, the Born charges and the vibrations at Γ", "program": "dft", "known_error": "In our tests on six simple semiconductors and halides, the electrons' coupling lay within 20% of the value that follows from measurements in five (listed by Devreese, arXiv:cond-mat/0004497) and was half of it in CuCl (whose measured phonon we took from memory), and holes, edges of d or f bands and compounds of Pb, Bi or Po weren't tested."}, "notes": ["Spin–orbit coupling is left out. Where an edge is made of the levels of As, other than s levels, it can change that carrier's mass severalfold, and the other values change with the mass.", "Masses are in electron masses, at the polar phonons' energy from each band edge, and α is the Fröhlich coupling. The model leaves out short-range forces, which can trap a carrier whatever its α.", "Here k is in the reciprocal vectors of the cell that is given.", "The remaining notes are on the crystal's structure and ground state.", "The gap in r²SCAN is typically 20 to 30% too narrow, by our tests."], "caution": "Some of these results are doubtful; see the notes after them.", "structure": {"cell": {"a": 6.21, "b": 6.3, "c": 8.142, "alpha": 96.43, "beta": 104.74, "gamma": 102.87}, "sites": [["K", "1a", 0, 0, 0], ["K", "1b", 0, 0, 0.5], ["Al", "2i", 0.3763, 0.692, 0.2259], ["As", "2i", 0.173, 0.4678, 0.8109], ["As", "2i", 0.4872, 0.2459, 0.3357], ["O", "2i", 0.0955, 0.6909, 0.2775], ["O", "2i", 0.2153, 0.6503, 0.9865], ["O", "2i", 0.2235, 0.6282, 0.6512], ["O", "2i", 0.3191, 0.3825, 0.2198], ["O", "2i", 0.3371, 0.2898, 0.8212], ["O", "2i", 0.4216, 0.9947, 0.2203], ["O", "2i", 0.4564, 0.2468, 0.5328]], "relaxed_in": "r²SCAN", "starting_structure": "a measured one from the Crystallography Open Database"}, "values": {"electron_frohlich_coupling": null, "electron_polaron_binding_meV": null, "electron_polaron_mass_m_e": null, "hole_frohlich_coupling": null, "hole_polaron_binding_meV": null, "hole_polaron_mass_m_e": null, "mean_longitudinal_polar_phonon_meV": null}, "ground_state": {"method": "r²SCAN", "program": "dft", "energy_above_hull_meV_per_atom": 0, "magnetic_order": "none"}, "notes_on_the_results": {"notes": ["A polar vibration is so soft that the coupling depends on small errors in the forces. The lowest polar one lies at 30 cm⁻¹, and its kinetic energy is 92% K. Adding (2.5 meV)² to the square of each vibration's energy changes the coupling by more than our limit of 8%.", "ε∞ is 2.78 and ε₀ is 9.87, and 1/ε∞ − 1/ε₀, as a mean over directions, is 0.252. The longitudinal polar modes that screen most lie between 5 and 120 meV. One mean stands for them only roughly. Of all this, only ε∞ counts as a value.", "Electrons, at Γ: the conductivity mass is 0.50, and α uses ⟨√m⟩² = 0.51. Summed over the polar modes, α is 3.78, and with a mean phonon of 41 meV the length √(ħ/2mω) is 13.6 Å. The polaron is bound by 163 meV, and its mass is 1.2. None of these numbers for the electrons counts as a value, since they rest on that soft vibration.", "Holes, at the zone-boundary point k = (0, 0, 0.5): the conductivity mass is 5.2, and α uses ⟨√m⟩² = 5.9. Summed over the polar modes, α is 12.88, and with a mean phonon of 41 meV the length √(ħ/2mω) is 4.0 Å. The polaron is bound by 838 meV, and its mass is 4200. With the band's anisotropy, the coupling is taken to add to the polaron's mass as α = 15.08 would in a round band. By direction and band, the masses run from about 2.8 to 15 or more, so one mass stands for them only roughly. The polaron's binding and mass are unsure, since so strongly coupled a carrier may well trap itself and hop, which a large polaron's model doesn't describe. None of these numbers for the holes counts as a value, since they rest on that soft vibration."]}, "run_times": {"this_property": ["r²SCAN DFPT Γ-point phonons, permittivity and Born charges with their ground state (22 atoms, 40 k-points, further k-points of its own for the field's response): 87 s on 16 vCPUs (Intel Xeon).", "r²SCAN single point with band energies, 2 runs (22 atoms, 40 k-points, bands at 189 k-points): 16 to 28 s each on 16 vCPUs.", "Together these used 35 vCPU-minutes."]}}